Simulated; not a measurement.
{"formula": "SrCoAl2", "space_group": "Cmcm", "property": "electric field gradients and quadrupole couplings", "method": {"name": "r²SCAN", "program": "dft", "known_error": "In our tests on 74 crystals, none a known magnet or with a U, 83 quadrupole couplings lay typically 10% from the measured ones, but small ones can be far off, and in four salts with nearly degenerate d orbitals Fe's Mössbauer splittings were mostly 1.6 to 3 times too large."}, "notes": ["The gradients are for atoms at rest. Vzz is the tensor's principal value of largest size. A coupling is the size of eQVzz/h, for the isotope's tabulated quadrupole moment Q (Stone, IAEA, INDC(NDS)-0833, 2021).", "The gradients are those of the magnetic state, whose order, uneven filling of the orbitals or slight distortion can give a site a gradient or an asymmetry that the structure's symmetry forbids. Where it makes a site's atoms differ, the largest is given. An NQR line leaves out the hyperfine field of that order, which would split it.", "The remaining notes are on the crystal's structure and ground state.", "r²SCAN puts the magnetic metals Cr, Fe and Co too low in energy beside many of their compounds, so one that has been made can seem unstable, most of all where that element is among its competing phases."], "caution": "Some of these results are doubtful; see the notes after them.", "values": {"sites": {"Sr": {"Vzz_1e21_V_per_m2": -7.97, "asymmetry": 0.81, "isotope": "87Sr", "quadrupole_coupling_size_MHz": 58.8, "highest_NQR_line_MHz": 9.25}, "Co": {"Vzz_1e21_V_per_m2": 3.69, "asymmetry": 0.07, "isotope": "59Co", "quadrupole_coupling_size_MHz": 37.5, "highest_NQR_line_MHz": 8.03}, "Al": {"Vzz_1e21_V_per_m2": 3.22, "asymmetry": 0.01, "Vzz_axis": "at 72° to its shortest bond (to Co)", "isotope": "27Al", "quadrupole_coupling_size_MHz": 11.4, "highest_NQR_line_MHz": 3.42}}}, "structure": {"cell": {"a": 4.109, "b": 11.392, "c": 7.146}, "sites": [["Sr", "4c", 0, 0.044, 0.25], ["Co", "4c", 0, 0.7772, 0.25], ["Al", "8f", 0, 0.3114, 0.0651]], "relaxed_in": "r²SCAN", "starting_structure": "a calculated one from the Alexandria database"}, "ground_state": {"method": "r²SCAN", "program": "dft", "energy_above_hull_meV_per_atom": 162, "magnetic_order": "antiferromagnetic"}, "notes_on_the_results": {"notes": ["Among the atoms of Al, Vzz lies along 2 different directions.", "By Löwdin's projections, Al's p orbital along the axis of Vzz holds 0.74 electrons, and the two across it 0.79 each on average. These counts move charge from anions to cations, so they compare only between sites with like neighbours, and to about 0.03 electron. In our tests an imbalance of under 0.2 electron followed the gradient poorly.", "At Sr and Co, a coarser mesh of k-points may change the gradient by up to a quarter, or by 0.04 × 10²¹ V/m² where it is small.", "Where the asymmetry is near 1, Vzz's sign and axis say little.", "The remaining notes are on the crystal's structure and ground state.", "Only some starts reach its moments, and DFT often gives such a metal moments that the real one lacks, so this one's may not be real."]}, "run_times": {"this_property": ["r²SCAN single point with electric field gradients, 2 runs (8 atoms, spin-polarised): 40 s (1,152 k-points) and 65 s (2,400 k-points) on 16 vCPUs (AMD EPYC).", "r²SCAN single point (8 atoms, 540 k-points, spin-polarised): 60 s on 16 vCPUs (Intel Xeon).", "Together these used 44 vCPU-minutes."]}}